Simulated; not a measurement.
{"formula": "LiP", "space_group": "P2_1/c", "property": "electronic permittivity and Born charges", "method": {"name": "HSE06 perturbation theory, with the ions held, on the structure from r²SCAN", "program": "dft", "known_error": "In our tests of HSE06 on 19 crystals without moments, the electronic permittivity was typically 2% from the measured one, and at worst 35% too low."}, "notes": ["The indices and the reflectance, at normal incidence, hold well below the gap and above the vibrations, and the polarisability is by Clausius and Mossotti's relation. A single permittivity is a mean over directions, and the single index and the reflectance follow from the mean electronic permittivity. The principal indices are listed lowest first, and the birefringence is their spread.", "Tensors have x along a and y in the plane of a and b, and a Born tensor is that of the atom at its site's listed position, with a row for each direction of the field. An element's sites are numbered in the structure's order.", "The structure's stability wasn't tested in HSE06.", "The remaining notes are on the crystal's structure and ground state.", "The gap in r²SCAN is typically 20 to 30% too narrow, by our tests."], "caution": "Some of these results are doubtful; see the notes after them.", "values": {"electronic_permittivity": 8.72, "refractive_index": 2.95, "principal_refractive_indices": [2.846, 2.9, 3.106], "birefringence": 0.26, "reflectance_below_the_gap": 0.244, "electronic_polarisability_Å3_per_formula_unit": 5.38, "electronic_permittivity_tensor": [[8.13, 0, -0.09], [0, 9.65, 0], [-0.09, 0, 8.38]], "born_charges_e": [{"site": "Li1", "mean": 1.24, "tensor": [[1.44, -0.01, -0.07], [-0.08, 1.25, -0.19], [-0.19, 0.04, 1.03]]}, {"site": "Li2", "mean": 1.26, "tensor": [[1.01, -0.13, -0.02], [-0.28, 1.33, 0.06], [0.07, -0.04, 1.43]]}, {"site": "P1", "mean": -1.17, "tensor": [[-1.2, 0.52, 0.04], [0.38, -1.24, -0.04], [0.11, -0.21, -1.08]]}, {"site": "P2", "mean": -1.32, "tensor": [[-1.25, 0.19, 0.05], [0.1, -1.34, 0.13], [0.01, 0.33, -1.38]]}]}, "structure": {"cell": {"a": 5.602, "b": 4.948, "c": 10.236, "beta": 117.98}, "sites": [["Li", "4e", 0.2159, 0.1132, 0.329], ["Li", "4e", 0.2266, 0.6587, 0.5308], ["P", "4e", 0.3059, 0.157, 0.6127], ["P", "4e", 0.3167, 0.6057, 0.2923]], "relaxed_in": "r²SCAN", "starting_structure": "a measured one from the Crystallography Open Database"}, "ground_state": {"method": "r²SCAN", "program": "dft", "energy_above_hull_meV_per_atom": 0, "magnetic_order": "none"}, "notes_on_the_results": {"notes": ["Where the gap without exact exchange is narrow or closed, as it is here, HSE06's electronic permittivity can be far off."]}, "run_times": {"this_property": ["HSE06 single point (16 atoms, 36 k-points): 17 s on 16 vCPUs (AMD EPYC).", "HSE06 DFPT permittivity and Born charges with their ground state (16 atoms, 36 k-points, further k-points of its own for the field's response): 2.1 min on 32 vCPUs (Intel Xeon).", "Together these used 72 vCPU-minutes."]}}